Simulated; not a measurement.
{"formula": "Sr3SiO", "space_group": "Pnma", "property": "point defect", "of": {"defect": "N on Si's site"}, "method": {"name": "DD-RSH-CAM supercell at one k-point, with the atoms held where r²SCAN+rVV10 left them after a search in PBEsol, and corrected for its size", "program": "VASP 6.6.1, with our DFT code for the band gap and the permittivities, and pydefect 0.10.1 for the correction", "known_error": "Seventeen donors' levels were 0.19 eV from measured ones on average, but the six deeper than 0.1 eV were 0.4 off and the worst 1.7."}, "notes": ["Those differ slightly, which adds to the error of any difference between the runs, and can by itself fail a check.", "Only the nearest neighbours are listed, so longer bonds may be left out.", "In our tests on nine oxides of Zn, Cd or main-group metals, DD-RSH-CAM's gap was always wider than the measured one, by 0.7 eV on average. So this gap may be too wide, and levels may lie nearer one edge or both than is given."], "caution": "Some of these results are doubtful; see the notes after them.", "values": {"host_band_gap_eV": 0.65, "stable_charges": [1, 0], "transition_levels": [{"charges": "+1/0", "above_valence_band_eV": 0.36, "below_conduction_band_eV": 0.29}]}, "structure": {"cell": {"a": 7.099, "b": 10.046, "c": 7.103}, "sites": [["Sr", "4c", 0.0069, 0.25, 0.0559], ["Sr", "8d", 0.2237, 0.0289, 0.7234], ["Si", "4c", 0.4811, 0.25, -0.0042], ["O", "4a", 0, 0, 0]], "relaxed_in": "r²SCAN+rVV10", "starting_structure": "a measured one from the Crystallography Open Database"}, "ground_state": {"method": "r²SCAN+rVV10", "program": "our DFT code", "energy_above_hull_meV_per_atom": 0, "magnetic_order": "none"}, "notes_on_the_results": {"notes": ["Charges from +1 to −1 were calculated, in a supercell of 60 atoms whose images lie 10.0 Å apart. There, at one mean-value k-point, away from Γ, VASP relaxed ten defect structures with PBEsol, and then, with r²SCAN+rVV10, the best at each charge that the defect held. A relaxation stops, often at its first step in the second functional, once it is predicted to gain under 4 meV more in the first or 8 meV in the second, and that gain is counted. One that runs out of steps may have up to 50 meV left. The size correction (after Kumagai and Oba) uses a static permittivity of 24 to 28 by axis, from our DFT code's perturbation theory with r²SCAN. That functional gives this crystal a direct gap of only 0.50 eV, so the permittivity is a rough one, from a coarse k-mesh that avoids the points of high symmetry.", "VASP then ran DD-RSH-CAM on three of the defect's structures and on the perfect cell, with the atoms held. Those are the states that were stable in r²SCAN or might become so, and the hybrid hasn't tested any other charge. The valence-band top is the perfect cell's highest level, moved by r²SCAN's step from its k-point to the true top, and the gap of 0.6 eV is DD-RSH-CAM's by our DFT code. DD-RSH-CAM's share of exact exchange falls from 100% at short range to 9% at long range, which is the inverse of the crystal's electronic permittivity, and is half way between at 0.4 Å.", "As the Fermi level rises through the gap, the defect's charge goes from +1 to 0. (+1/0) lies 0.36 eV above the valence-band top and 0.29 eV below the conduction-band bottom. No negative state was found to be stable in the gap (though the crossing (0/−1) lies only 0.12 eV inside the conduction band).", "Counting from the valence-band top, the study from r²SCAN+rVV10's energies, in HSE06's gap of 0.7 eV, has (+1/0) at 0.37 eV. That puts (+1/0) 0.33 eV below HSE06's conduction-band bottom.", "At a charge of +1, it has 5 Sr at 2.57 to 2.66 Å, where Si had 9 Sr at 3.19 to 3.76 Å (of which 5 Sr are now 4.02 to 4.76 Å away), and lies 1.3 Å off the site. At a charge of 0, with one unpaired electron and 60% of the atoms' spin on one N, it has 5 Sr at 2.49 to 2.58 Å, where Si had 9 Sr at 3.19 to 3.76 Å (of which 5 Sr are now 3.93 to 4.92 Å away), and lies 1.6 Å off the site.", "The remaining notes are on the crystal's structure and ground state.", "In r²SCAN+rVV10, a gap as narrow as this crystal's is often half the real one, or less."]}, "run_times": {"this_property": ["Our DFT code, r²SCAN DFPT permittivity and Born charges with their ground state (20 atoms, 72 k-points, 576-point k-mesh for the density and further k-points of its own for the field's response): 4.7 min on 16 vCPUs (AMD EPYC).", "Our DFT code, RPA@r²SCAN dielectric matrix at one q-point with its ground state (20 atoms, 2 k-points, 2,113 empty bands, 100 eV screening cutoff): 88 s on 16 vCPUs (AMD EPYC).", "Our DFT code, DD-RSH-CAM single point (20 atoms, 32 k-points): 1.9 min on 32 vCPUs (AMD EPYC).", "Our DFT code, r²SCAN single point, 2 runs (20 atoms): 13 s (24 k-points) and 24 s (72 k-points) on 4 vCPUs (AMD EPYC).", "Our DFT code, r²SCAN single point with band energies (20 atoms, 54 k-points, bands at 74 k-points): 15 s on 16 vCPUs (AMD EPYC).", "Our DFT code, r²SCAN single point with band energies, 2 runs (20 atoms): 17 s (54 k-points, bands at 5 k-points) and 17 s (32 k-points, bands at 4 k-points) on 4 vCPUs (AMD EPYC).", "Our DFT code, HSE06 single point (20 atoms, 32 k-points): 62 s on 32 vCPUs (AMD EPYC).", "Our DFT code, r²SCAN DFPT permittivity and Born charges with their ground state (20 atoms, 3×3×3 k-mesh): 3.2 min on 16 vCPUs (AMD EPYC).", "Our DFT code, r²SCAN DFPT Γ-point phonons with their ground state (20 atoms, 3×3×3 k-mesh): 28 min on 16 vCPUs (AMD EPYC).", "pydefect, finite-size charge corrections, 11 runs: 2 to 3 s each on 4 vCPUs (AMD EPYC), summing to 27 s.", "Its runs, timed or not, include those on the perfect crystal, and the semilocal search for the defect's structures."]}}